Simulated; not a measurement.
{"subject": "a clean grain boundary", "material": "Zr (hcp)", "boundary": "(11-26)[1-100] symmetric tilt boundary", "method": "Plane-wave PAW DFT in our DFT code, at 0 K, without vibrations or spin–orbit coupling. The cell is a periodic bicrystal of 64 atoms, with two equivalent boundaries about 12 Å apart. r²SCAN relaxed its atoms (to 0.01 eV/Å, from a shaken start in place of the program's test for saddles) and its third vector, with the other two held at r²SCAN's bulk lattice. The boundary's energy is the bicrystal's excess over the perfect crystal, on the same k-points in the plane. The work of separation is the energy to part one boundary into two faces in the same repeat, so it has no plastic work and no larger reconstruction. The faces are as the cut leaves them, and may keep part of the boundary. r²SCAN relaxed the faces on a coarser mesh, and their energy is on the bicrystal's. The values in PBEsol and RPBE are single points on r²SCAN's structures, scaled evenly to each method's own bulk volume. The bicrystal's mesh has 56 k-points, a Gaussian smearing of 0.15 eV is extrapolated to none, and the smooth cutoff's middle is 450 eV in r²SCAN, 450 eV in PBEsol and 450 eV in RPBE. The search for lower electronic states was on for these energies.", "search": "Potentials only proposed the structures. 11,130 trials, many with annealing, varied the grains' slide and the boundary's number of atoms, in repeats of up to 2 coincidence cells. Most ran on the learned potential NEP89, and the learned potential PET-MAD ranked the best. The first two searches, which were independent, ended on the same energy. r²SCAN relaxed 4 candidates, and this is the lowest that ended soundly, or the simplest within 0.003 J/m² plus 0.7% of it. The cut is the weakest that the potential found among 53 flat and wavy ones, with the two weakest compared in r²SCAN.", "lab_check": "This sort missed its lab check, of clean boundaries in metals. The median of three of our higher-energy boundaries stood for a polycrystal. The energies were measured hot, and ours are at 0 K. Works of separation are unchecked.", "our_tests": "These are of samples from all our crystals. Of 62 boundaries searched again, about three times as long and from other seeds, 4 fell by 3 to 5% in energy and no other by over 1%. In 30, grains 1.7 times as thick changed the energy by 1.3% on average (at most 6.5%), and the excess volume by 0.03 Å (10% of its mean). Relaxing 13 again, with no symmetry and the program's own tolerances and test for saddles, left 12 within 0.5%, while one grain of the other transformed. On six, VASP's r²SCAN was within 3% of our DFT code's in the work of separation, and in the energy within 4%, or 0.003 J/m² for a twin of 0.02.", "doubts": ["In our r²SCAN single points the ω phase lies about 15 meV an atom below hcp, so an ω-like core would be favoured.", "Some of these results are doubtful; see the notes after them."], "geometry": {"relation": "The upper grain is the lower one turned by 180° about the boundary's normal.", "disorientation_deg": 56, "lower_grain's_directions": {"x": "[1-100]", "y": "[11-2-1]"}, "r²SCAN_lattice_constants_A": [3.245, 3.245, 5.154], "in_series": ["symmetric tilt about [1-100], at 56° (the tilt angle, which is 0° on (0001))"]}, "boundary_energy_J_m2": {"r²SCAN": 0.625, "PBEsol": 0.583, "RPBE": 0.586}, "work_of_separation_J_m2": {"r²SCAN": 3.25, "PBEsol": 3.41, "RPBE": 2.81}, "agreement": "The methods agree on the sign of the boundary's energy, and span 7% of r²SCAN's value. The methods agree on the sign of the work of separation, and span 18% of r²SCAN's value.", "r²SCAN_plain_faces": {"about": "r²SCAN relaxed the perfect crystal's slab, 14 Å thick or more and in its smallest repeat, at the flat cut on this plane that the potential found weakest. Where the grains' planes differ, it's the mean of their two slabs. The work to those faces is the work of that cleaving less the boundary's energy.", "work_of_cleaving_the_perfect_crystal_J_m2": 3.86, "work_of_separation_to_those_faces_J_m2": 3.23}, "r²SCAN_form": {"about": "A bond joins atoms within 3.9 Å. An atom is disturbed if its nearest shells, of twelve or more atoms, lie, as a root mean square, over a tenth of the shortest bond from their places in either grain. A hole's radius is the distance from its middle to the nearest nucleus. Counts are for one boundary.", "excess_volume_A3_per_A2": 0.15, "repeat_in_coincidence_cells": 1, "repeat's_area_A2": 61.9, "the_boundary's_plane_is": "a mirror", "disturbed_atoms_per_nm2": 19.4, "net_bonds_missing_per_nm2": 3.2, "bonds_cut_in_separation_per_nm2": 38.8, "shortest_distances_A": {"bicrystal": {"Zr–Zr": 2.87}, "bulk": {"Zr–Zr": 3.19}}, "roomiest_hole's_radius_A": {"bicrystal": 2.38, "bulk": 2.27}}, "r²SCAN_sites": {"about": "The 8 most disturbed of the boundary's unlike sites, and then the bulk's.", "columns": ["element", "height_over_the_boundary_A", "in_each_repeat", "bonds", "shortest_bond_A", "mean_bond_A", "voronoi_volume_A3"], "rows": [["Zr", 0.0, 2, 10, 3.02, 3.1, 22.7], ["Zr", 0.0, 2, 14, 3.03, 3.38, 25.7], ["Zr", 1.43, 4, 11, 2.87, 3.16, 22.9], ["Zr", 1.76, 4, 12, 3.02, 3.29, 25.0], ["Zr", 2.9, 4, 12, 3.04, 3.22, 23.2], ["Zr", 3.28, 4, 12, 2.97, 3.25, 24.0], ["Zr", 4.36, 4, 12, 3.05, 3.22, 23.5], ["Zr", 4.91, 4, 12, 3.04, 3.23, 23.7], ["Zr", "bulk", null, 12, 3.19, 3.22, 23.5]]}, "r²SCAN_other_forms": [{"repeat_in_coincidence_cells": 1, "boundary_energy_J_m2": 0.665, "excess_volume_A3_per_A2": 0.09}, {"repeat_in_coincidence_cells": 1, "boundary_energy_J_m2": 0.668, "excess_volume_A3_per_A2": 0.13}], "r²SCAN_structure": {"about": "The relaxed bicrystal, in Cartesian Å. One boundary lies at z = 12.30, and the other at about 0.", "cell": [[5.621, 0.0, 0.0], [0.0, 11.015, 0.0], [0.0, 0.0, 24.591]], "atoms": ["Zr 1.83 1.73 0.00", "Zr 0.98 7.24 0.00", "Zr 4.74 3.09 0.00", "Zr 3.69 8.60 0.00", "Zr 1.79 4.40 1.43", "Zr 1.02 9.91 1.43", "Zr 3.88 0.39 1.76", "Zr 4.55 5.90 1.76", "Zr 1.89 7.35 2.90", "Zr 0.92 1.84 2.90", "Zr 4.64 8.71 3.28", "Zr 3.79 3.20 3.28", "Zr 1.85 10.20 4.36", "Zr 0.96 4.70 4.36", "Zr 4.64 0.57 4.91", "Zr 3.79 6.08 4.91", "Zr 1.87 2.08 5.91", "Zr 0.94 7.58 5.91", "Zr 3.75 8.94 6.39", "Zr 4.68 3.43 6.39", "Zr 1.83 4.94 7.39", "Zr 0.98 10.44 7.39", "Zr 3.77 0.81 7.94", "Zr 4.66 6.32 7.94", "Zr 0.98 2.31 9.01", "Zr 1.83 7.81 9.01", "Zr 3.73 3.67 9.39", "Zr 4.70 9.17 9.39", "Zr 1.74 10.62 10.54", "Zr 1.07 5.12 10.54", "Zr 4.60 1.11 10.86", "Zr 3.83 6.61 10.86", "Zr 3.80 9.29 12.30", "Zr 4.64 3.78 12.30", "Zr 0.88 7.92 12.30", "Zr 1.93 2.42 12.30", "Zr 3.83 6.61 13.73", "Zr 4.60 1.11 13.73", "Zr 1.74 10.62 14.05", "Zr 1.07 5.12 14.05", "Zr 3.73 3.67 15.20", "Zr 4.70 9.17 15.20", "Zr 0.98 2.31 15.58", "Zr 1.83 7.81 15.58", "Zr 3.77 0.81 16.65", "Zr 4.66 6.32 16.65", "Zr 0.98 10.44 17.20", "Zr 1.83 4.94 17.20", "Zr 3.75 8.94 18.20", "Zr 4.68 3.43 18.20", "Zr 1.87 2.08 18.68", "Zr 0.94 7.58 18.68", "Zr 3.79 6.08 19.68", "Zr 4.64 0.57 19.68", "Zr 1.85 10.20 20.23", "Zr 0.96 4.70 20.23", "Zr 4.64 8.71 21.31", "Zr 3.79 3.20 21.31", "Zr 0.92 1.84 21.69", "Zr 1.89 7.35 21.69", "Zr 3.88 0.39 22.83", "Zr 4.55 5.90 22.83", "Zr 1.02 9.91 23.16", "Zr 1.79 4.40 23.16"]}, "notes_on_the_results": {"doubts": ["Few or none of the search's random starts led straight to this form, so a lower one may well exist.", "With all its atoms free, the cleaved cell's thin grains or its second boundary changed, and r²SCAN's work of separation was 2.60 J/m². So the half of it around that boundary was held, which can leave the work a few per cent high.", "On the final mesh the cleaved cell has a force of 0.3 eV/Å left, counting its held atoms.", "The grains are distorted even in their middles (an atom's neighbours lie up to 0.21 Å from their places), so the two boundaries interact. ", "Its other forms may differ from it only in their grains' thickness.", "In r²SCAN the cleaved cell is spin-polarised."]}, "run_times": ["search for the boundary's low forms, on the learned potential NEP89 (in LAMMPS) and the learned potential PET-MAD, 4 runs: 755 to 1,007 s each on 16 vCPUs (AMD EPYC).", "r²SCAN relaxation of the bulk, in our DFT code (2 atoms): 30 s on 16 vCPUs (AMD EPYC).", "r²SCAN relaxation of one form of the boundary, with single points of it and of the perfect crystal, in our DFT code, 4 runs (64 to 76 atoms): 301 to 1,022 s each on 16 vCPUs (AMD EPYC 9755, Intel Xeon).", "r²SCAN single points of the bicrystal and the perfect crystal, in our DFT code (64 atoms): 476 s on 16 vCPUs (Intel Xeon).", "search for the weakest cut, on the learned potential PET-MAD, 2 runs (64 atoms): 44 to 89 s each on 16 vCPUs (AMD EPYC, Intel Xeon).", "r²SCAN relaxation and single point of the cleaved cell, in our DFT code, 2 runs (64 atoms): 4,984 to 7,562 s each on 16 vCPUs (Intel Xeon).", "r²SCAN relaxation and single point of the cleaved cell, in our DFT code, 3 runs (38 to 64 atoms): 104 to 272 s each on one H100.", "PBEsol relaxation of the bulk, in our DFT code (2 atoms): 18 s on 16 vCPUs (AMD EPYC).", "PBEsol single points of the bicrystal and the perfect crystal, in our DFT code (64 atoms): 20 s on one H100.", "PBEsol single point of the cleaved cell, in our DFT code (64 atoms): 25 s on one H100.", "RPBE relaxation of the bulk, in our DFT code (2 atoms): 19 s on 16 vCPUs (AMD EPYC).", "RPBE single points of the bicrystal and the perfect crystal, in our DFT code (64 atoms): 24 s on one H100.", "RPBE single point of the cleaved cell, in our DFT code (64 atoms): 72 s on one H100.", "r²SCAN single points of the bicrystal and the perfect crystal, in our DFT code, 2 runs (68 to 76 atoms): 55 to 67 s each on one H100.", "search for the perfect crystal's weakest flat cut, on the learned potential PET-MAD (38 atoms): 19 s on 8 vCPUs (AMD EPYC)."]}